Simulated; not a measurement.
{"formula": "CuTa2S6", "space_group": "C2/m", "property": "relaxed structure and formation energy", "method": {"name": "r²SCAN+rVV10", "program": "dft", "known_error": "On layered crystals in our tests, it missed measured formation enthalpies by 0.08 eV per atom and volumes by 1.9% on average. Its competing phases and elements may have used any of our builds. Put on one zero, their energies agreed within 0.13 meV per atom in nine of ten, but about one magnetic run in fifty ended in another state."}, "notes": ["The values with spin–orbit coupling rest on a further run, with no atom moved and the spins started along c. All the others leave it out.", "The hull is built from a list of measured and predicted phases of these elements, in the same method. Most of those were relaxed by a learned potential and then loosely by DFT, which in a few left the potential's cell as it was.", "In our tests the cohesive energies of 22 transition metals missed by 0.4 eV per atom on average, and a compound carries its elements' errors in proportion.", "The states at the Fermi level are averaged over about 0.1 eV.", "A label such as S1 counts that element's sites, in the structure's order.", "The formation energy is relative to fcc Cu, bcc Ta and orthorhombic S₈.", "Our list of phases has no other structure of this formula, so none was compared."], "caution": "Some of these results are doubtful; see the notes after them.", "values": {"formation_energy_eV_per_atom": -0.868, "energy_above_hull_meV_per_atom": 70, "cohesive_energy_eV_per_atom": 5.23, "band_gap_eV": 0.0, "states_at_fermi_level_per_eV_per_atom": 0.37, "unenhanced_sommerfeld_coefficient_mJ_per_K2_per_mol_of_atoms": 0.87, "density_g_per_cm3": 5.87, "volume_Å3_per_atom": 19.4, "magnetic_order": "antiferromagnetic", "kind_of_order_is_decided_in_this_method": true, "net_moment_μB_per_formula_unit": 0.0, "formation_energy_with_spin_orbit_eV_per_atom": -0.864, "band_gap_with_spin_orbit_eV": 0.0, "states_at_fermi_level_with_spin_orbit_per_eV_per_atom": 0.37, "dimensions_of_bonding": 2, "is_polar": false, "nearest_neighbours_Å": {"Cu–S": 2.27, "Ta–S": 2.48}, "neighbours": {"Cu": "4 S (2 at 2.27 and 2 at 2.28 Å) and 4 Ta at 3.20 Å [CuS₄ square, angles 85 to 95°]", "Ta": "7 S (4 at 2.48, 2 at 2.50 and 1 at 2.61 Å) and 2 Cu at 3.20 Å", "S1": "1 Cu at 2.27 Å and 2 Ta at 2.50 Å", "S2": "1 Cu at 2.28 Å and 2 Ta at 2.48 Å", "S3": "3 Ta (2 at 2.48 and 1 at 2.61 Å)"}, "shortest_distances_of_other_pairs_Å": {"Cu–Cu": 3.28, "Ta–Ta": 3.28}, "lowest_mixture_of_other_formulas": [{"formula": "CuTaS3", "space_group": "Pnma", "share_of_atoms": 0.556, "formation_energy_eV_per_atom": -0.916, "structure_is_from": "the Materials Project"}, {"formula": "TaS3", "space_group": "P2_1/m", "share_of_atoms": 0.444, "formation_energy_eV_per_atom": -0.964, "structure_is_from": "the Materials Project"}], "energy_above_that_mixture_meV_per_atom": 70}, "structure": {"cell": {"a": 11.985, "b": 3.276, "c": 10.026, "beta": 117.48}, "sites": [["Cu", "2a", 0, 0, 0], ["Ta", "4i", 0.3137, 0, 0.7068], ["S", "4i", 0.0123, 0, 0.2324], ["S", "4i", 0.214, 0, 0.1256], ["S", "4i", 0.3422, 0, 0.4636]], "relaxed_in": "r²SCAN+rVV10", "before_relaxation": {"source": "a calculated one from the Alexandria database", "space_group": "C2/m", "cell": {"a": 13.526, "b": 3.289, "c": 10.871, "beta": 124.34}, "sites": [["Cu", "2a", 0, 0, 0], ["Ta", "4i", 0.3172, 0, 0.7047], ["S", "4i", 0.0184, 0, 0.2209], ["S", "4i", 0.2055, 0, 0.1412], ["S", "4i", 0.3349, 0, 0.4756]]}}, "notes_on_the_results": {"notes": ["DFT reaches this structure both by itself and after a learned potential has taken the relaxation's first steps. No distortion of lower symmetry was looked for, except any that an order of spins or orbitals brings, so the crystal may be unstable against one.", "Through its 4 S, Cu shares edges with 4 Ta. Through its 7 S, Ta shares faces with 2 Ta, and edges with 2 Cu and 2 Ta.", "The strongest bonds, judged by their lengths, form layers, and the shortest contact between those is S–S at 3.43 Å.", "Only some starts reach its moments, and DFT often gives such a metal moments that the real one lacks, so this one's may not be real."]}, "run_times": {"relaxation_and_ground_state": ["The learned potential PET-MAD, first guess at the structure, which DFT may not use (9 atoms): 11 s on 4 vCPUs (AMD EPYC).", "r²SCAN+rVV10 single point, 3 runs (9 atoms): from 11 s (54 k-points, spin-polarised) to 12 s (225 k-points, light settings) on 4 vCPUs (AMD EPYC), summing to 35 s.", "r²SCAN+rVV10 single point, 23 runs (spin-polarised, light settings): from 7 s (9 atoms, 225 k-points) to 63 s (36 atoms, 72 k-points) on 16 vCPUs, summing to 6.2 min.", "r²SCAN+rVV10 relaxation, 12 runs: from 9 s (9 atoms, 80 k-points, spin-polarised, 6 steps) to 63 s (18 atoms, 320 k-points, spin-polarised, 4 steps) on 16 vCPUs (AMD EPYC), summing to 5.2 min.", "r²SCAN+rVV10 single point with band energies (18 atoms, 320 k-points, bands at 324 k-points, spin-polarised): 68 s on 16 vCPUs (AMD EPYC).", "r²SCAN+rVV10 single point with density of states (18 atoms, 60 k-points, 480-point k-mesh for the density of states, spin-polarised): 39 s on 16 vCPUs (AMD EPYC).", "r²SCAN+rVV10+SOC single point with density of states (18 atoms, 60 k-points, 480-point k-mesh for the density of states): 2.6 min on 16 vCPUs (AMD EPYC).", "Together these used 4.3 vCPU-hours."]}}